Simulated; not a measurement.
{"formula": "NaCuPd2F8", "space_group": "P-1", "property": "magnetic ground state among collinear orders", "method": {"name": "r²SCAN", "program": "dft", "known_error": "On insulators without a U in our tests, it told rightly whether a magnet has a net moment or is an antiferromagnet in 124 of 135, missed measured ordered moments by 0.4 μB on average, and gave an order to 9 of 22 that really have none. Its competing phases and elements may have used any of our builds. Put on one zero, their energies agreed within 0.13 meV per atom in nine of ten, but about one magnetic run in fifty ended in another state."}, "notes": ["The moments are spins alone, and a site's is that within a sphere whose radius is about 0.4 of its atom's shortest bond.", "A label such as F4 counts that element's sites, in the structure's order."], "caution": "Some of these results are doubtful; see the notes after them.", "values": {"magnetic_order": "antiferromagnetic", "kind_of_order_is_decided_in_this_method": true, "net_moment_μB_per_formula_unit": 0.0, "site_moments_μB": {"Cu": [0.73, -0.73], "Pd": [0.29, -0.29], "F4": [0.06, -0.06], "F1": [0.04, -0.04]}, "list_of_orders_from_another_structure_or_filling": [{"order": "the ground state's order (spins opposed in all of the Pd–Pd pairs at 3.40 Å, none of the Cu–Pd pairs at 3.59 Å, half at 3.70 Å and all at 4.01 Å)", "energy_meV_per_magnetic_atom": -17.4}, {"order": "spins opposed in none of the Pd–Pd pairs at 3.40 Å, none of the Cu–Pd pairs at 3.59 Å, all at 3.70 Å and none at 4.01 Å", "energy_meV_per_magnetic_atom": -3.2}, {"order": "Cu opposed to Pd (spins opposed in none of the Pd–Pd pairs at 3.40 Å, all of the Cu–Pd pairs at 3.59 Å, all at 3.70 Å and all at 4.01 Å)", "energy_meV_per_magnetic_atom": -1.2}, {"order": "parallel spins", "energy_meV_per_magnetic_atom": 0}]}, "structure": {"cell": {"a": 4.673, "b": 4.806, "c": 6.971, "alpha": 84.02, "beta": 88.62, "gamma": 87.86}, "sites": [["Na", "1a", 0, 0, 0], ["Cu", "1b", 0, 0, 0.5], ["Pd", "2i", 0.4954, 0.4792, 0.2588], ["F", "2i", 0.1805, 0.8051, 0.7276], ["F", "2i", 0.1946, 0.7694, 0.2663], ["F", "2i", 0.3007, 0.265, 0.4848], ["F", "2i", 0.3305, 0.3166, 0.9682]], "relaxed_in": "r²SCAN", "starting_structure": "a calculated one from the Alexandria database"}, "ground_state": {"method": "r²SCAN", "program": "dft", "energy_above_hull_meV_per_atom": 54}, "notes_on_the_results": {"notes": ["By their coarse meshes of k-points, the list's energies can be several meV off.", "The runs in the list of orders had another structure, spin state or filling of the orbitals than the ground state, so their energies don't measure the coupling of its spins.", "The crystal's relaxation began in space group C2/m with 12 atoms in the primitive cell, and didn't keep that symmetry.", "Spins are opposed in all of the Cu–Cu pairs at 4.67 Å and in none at 4.81 Å. The spins form alternating (101) layers, 3.9 Å apart.", "This is the lowest state found from 16 collinear starts. The list's distances and energies, per Cu, are from rougher runs with fewer k-points, on the structure to which parallel spins first relaxed. With the two compared states relaxed and with the full k-points, this state lies 15.2 meV per Cu below parallel spins. The list leaves out further states, from +7.9 up. In the list, the state at 0 is a metal.", "Parallel spins gain 26 meV per Cu by a distortion that changes the crystal's symmetry, to which an opposed order led, and the comparison allows for that.", "Without a U, the gap in r²SCAN of a compound with moments on an open d shell can be several times too narrow."]}}